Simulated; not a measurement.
{"property": "formation energy and charge levels of a defect in a 2D semiconductor or insulator", "host": "monolayer WTe₂ (2H)", "formula": "WTe2", "defect": "B on a site of Te", "symbol": "B_Te", "series": ["Atoms on a site of Te, in monolayer WTe₂, with what is put in changing", "Monolayers with B on the site of an anion, with the host changing"], "method": "Plane-wave PAW DFT in our DFT code, on a free-standing monolayer that repeats only in its plane, with no symmetry and no vibrations. r²SCAN+rVV10 made 71 rough relaxations in a cell of 36 sites at one k-point, from different sites, remade bonds, random moves and net spins, and from the lowest neutral shapes among 120 relaxations in a learned potential. The search had no starts from the learned potential PET-MAD. In 3,051 other cases its starts gave a neutral form over 0.1 eV (4% of a typical gap) below the other first starts' in 1.0%, and such a form of another defect in 2.4%. That test covered only neutral states. r²SCAN+rVV10 relaxed the lowest few at each charge in the main cell of 108 sites at Γ, and HSE06, which has no dispersion here, relaxed the lowest few of those, and each charge's shape at the next. r²SCAN+rVV10 also tried HSE06's lowest. rev-vdW-DF2 relaxed only r²SCAN+rVV10's lowest, or failing that HSE06's. Each of these three functionals has its own lattice, which is held. Forces were brought under 0.025 eV/Å. The charges from −2 to +2 were tried. The screened hybrid is a single point on HSE06's structure. It is r²SCAN with a share of exact exchange that follows the sheet's calculated screening, from 5% at short range to 100% at long range. Spin–orbit coupling is only in the values that name it, which are single points with any moment along the normal. Each listed charge's lowest state in the main cell was tested by our DFT code's search for lower electronic states. A charged cell is corrected to a lone defect by our own form of the dielectric-slab correction (after Komsa and others, Phys. Rev. X 4, 031044), with r²SCAN+rVV10's static polarisabilities and the far atoms' potentials.", "lab_check_and_known_error": "This kind missed its lab check for levels, sites and ionisation energies, and passed it for the type of doping. The levels were measured by tunnelling in Mo and W dichalcogenides on substrates, while these sheets are free, and are themselves uncertain by 0.1 to 0.35 eV. With spin–orbit shifts added, HSE06's one-electron levels missed 21 measured depths by 0.30 eV on average (14% of the gap, against a mark of 10%), mostly by being shallower, and ordered 87% of clearly different pairs rightly. Its charge transition levels missed 12 by 0.29 eV (15%), the screened hybrid's by 0.27 (14%), and both ordered only 55% rightly. HSE06 had the measured type of doping in 24 of 26 cases, and the site, shape or spin in 10 of 14, some of them measured on thicker crystals, and two hosts' ionisation energies missed by 3% on average. Before doubtful measurements were set aside those were 25 of 29, 10 of 15 and, for three hosts, 6%. No formation energy was checked against a measurement. In r²SCAN+rVV10, and mostly in Mo and W dichalcogenides, a cell about twice as large moved formation energies and levels by 0.02 eV on average (under 1% of the mean energy or gap), though a shallow carrier's can move by 0.2. In that functional VASP repeated 49 formation energies to 0.02 eV on average (0.7% of their mean size), and 99 levels to under 0.01 eV (0.3% of the gap). In 59 cases from across this kind, a search with three times the starts found an HSE06 state that was over 0.1 eV lower (4% of a typical gap) at 10 of 195 charges, by up to 0.85 eV, though at none in a Mo or W dichalcogenide.", "definitions": "A defect counts as named while its guests stay near their sites and no other atom leaves its own by most of a bond. Other defects of the same atoms, such as swaps, weren't searched in full. Charge transition levels are thermodynamic, between the lowest shapes and spins found at each charge, and include the weakly screened energy of charging a sheet in vacuum. Of the band gaps, only the screened hybrid's and G₀W₀'s have that energy too, so a level just beyond another method's edge (a negative depth) can be inside a free sheet's gap. The screened hybrid's depths can be a few tenths of an eV too large, as its gap is mostly wider than G₀W₀'s and lacks spin–orbit coupling. A substrate or a dielectric would narrow the gap, and make donors and acceptors shallower. A carrier spreads over the cell if its mean weight on the outer half of the atoms is over 60% of that on all. A charge that is only such a carrier isn't counted, and a method that doesn't hold a charge has no value for its levels. A defect that is positive at mid-gap acts as a donor, and one that is negative as an acceptor, while a neutral one may still be a deep trap. There two charges are given where a level lies within 0.1 eV, and a neutral defect's spread carrier counts as given up. The screening length is 2π times the in-plane polarisability. One-electron levels are Kohn–Sham eigenvalues above that method's valence band, aligned by the far atoms with no charge correction. They're among the ten bands on either side of the last filled one, less those that spread over the cell. Without spin or spin–orbit coupling each holds two electrons. HSE06's solid reservoirs have r²SCAN+rVV10's cells, which are scaled to its own minimum unless they hold layers, chains or molecules. In a limit that is rich in one of the host's elements, the monolayer sets the other's, and no further compound is considered. A method in which the monolayer is unstable against its elements has no such limits. Heights count from the bent sheet, and nearest atoms are in Å from the defect's middle, with z along the normal. Moments are Hirshfeld's. A small v is a vacancy.", "notes": ["This semiconducting 2H form of WTe₂ is metastable. In r²SCAN+rVV10 the 1T′ monolayer is 0.12 eV lower for each formula unit.", "In r²SCAN+rVV10 the level to the charge +2 lies well inside the valence band, and isn't listed.", "At the charge -2, r²SCAN+rVV10 didn't hold a further electron at the defect."], "host_values": {"lattice_constants_Å": {"HSE06": [3.52], "r²SCAN+rVV10": [3.538], "rev-vdW-DF2": [3.541]}, "bonds_in_HSE06_Å": {"W–Te": [2.71]}, "band_gap_eV": {"HSE06": 1.53, "screened hybrid": 1.9, "r²SCAN+rVV10": 1.18, "rev-vdW-DF2": 1.1, "r²SCAN+rVV10 with spin–orbit coupling": 0.86, "G₀W₀ from r²SCAN, on HSE06's structure": 1.71}, "valence_band_from_the_vacuum_eV": {"HSE06": -5.0, "screened hybrid": -5.2, "r²SCAN+rVV10": -4.88, "rev-vdW-DF2": -4.9, "r²SCAN+rVV10 with spin–orbit coupling": -4.59}, "static_screening_length_in_r²SCAN+rVV10_Å": 61.4, "carriers_trapped_by_the_perfect_sheet": {"about": "In the same cells and methods, the sheet with no defect was searched for a pair of holes or of electrons that traps itself, from joined atoms and broken bonds, and in HSE06 for a single carrier, from a few distortions. A positive depth means that they are lower trapped than in the band, and a negative one that the state is metastable. No barrier to trapping was calculated, and none of this was checked against a measurement.", "states": [{"carriers": "an electron", "structure_in_HSE06": "No bond is made or broken. The largest moment is 0.49 μB, on W.", "transition": "(0/-1)", "below_the_conduction_band_eV": {"HSE06": -0.28, "screened hybrid": -0.08}}]}, "formation_energy_eV_per_formula_unit": {"HSE06": -0.39, "r²SCAN+rVV10": 0.01, "rev-vdW-DF2": 0.06}}, "formation_energy_when_neutral_eV": {"from α-B and solid Te (P3_121)": {"HSE06": 2.45, "r²SCAN+rVV10": 2.3, "rev-vdW-DF2": 2.22}, "on the two limits": "They are lower bounds, since a guest's own compounds with the host's elements may form first, which can raise them by several eV.", "W-rich, with B from α-B": {"HSE06": 2.26}, "Te-rich, with B from α-B": {"HSE06": 2.45}}, "charge_with_the_Fermi_level_at_mid_gap": {"HSE06": "-1", "screened hybrid": "-1", "r²SCAN+rVV10": "-1", "rev-vdW-DF2": "0 or -1"}, "charges_stable_within_the_gap": {"HSE06": [0, -1], "screened hybrid": [1, 0, -1]}, "charge_transition_levels": [{"transition": "(+1/0)", "from_the_vacuum_eV": {"HSE06": -5.01, "screened hybrid": -4.99, "r²SCAN+rVV10": -5.0, "rev-vdW-DF2": -5.01, "r²SCAN+rVV10 with spin–orbit coupling": -4.91}, "above_the_valence_band_eV": {"HSE06": -0.01, "screened hybrid": 0.21, "r²SCAN+rVV10": -0.12, "rev-vdW-DF2": -0.11, "r²SCAN+rVV10 with spin–orbit coupling": -0.32}, "below_the_conduction_band_eV": {"HSE06": 1.54, "screened hybrid": 1.69, "r²SCAN+rVV10": 1.3, "rev-vdW-DF2": 1.21, "r²SCAN+rVV10 with spin–orbit coupling": 1.18}}, {"transition": "(0/-1)", "from_the_vacuum_eV": {"HSE06": -4.41, "screened hybrid": -4.38, "r²SCAN+rVV10": -4.4, "rev-vdW-DF2": -4.45, "r²SCAN+rVV10 with spin–orbit coupling": -4.29}, "above_the_valence_band_eV": {"HSE06": 0.59, "screened hybrid": 0.82, "r²SCAN+rVV10": 0.48, "rev-vdW-DF2": 0.45, "r²SCAN+rVV10 with spin–orbit coupling": 0.3}, "below_the_conduction_band_eV": {"HSE06": 0.94, "screened hybrid": 1.08, "r²SCAN+rVV10": 0.7, "rev-vdW-DF2": 0.65, "r²SCAN+rVV10 with spin–orbit coupling": 0.56}}], "agreement_of_the_methods": "HSE06, r²SCAN+rVV10 and rev-vdW-DF2 agree on the sign of the formation energy from the elements, and span 0.23 eV, or 9% of the largest. HSE06, screened hybrid, r²SCAN+rVV10 and rev-vdW-DF2 agree on its charge at mid-gap, though a level lies close to there. From the vacuum, the 4 functionals' (+1/0) levels span 0.02 eV, or 1% of HSE06's gap. From the vacuum, the 4 functionals' (0/-1) levels span 0.07 eV, or 5% of HSE06's gap.", "states": [{"charge": 1, "method": "HSE06", "net_spin_μB": 0, "structure": "One B lies 1.19 Å inwards and 0.16 Å sideways from a site of Te, with 3 W at 2.08 and 2.20 (×2) Å and 1 Te at 2.50 Å.", "Bader_charges_e": ["B -0.59"], "one_electron_levels_in_the_gap_eV": {"HSE06": ["0.54: empty, 61% on W, 32% on Te, 7% on B"], "r²SCAN+rVV10 with spin–orbit coupling": ["0.13 (×2): empty"]}, "charge_correction_eV": 0.66, "nearest_atoms": ["B 0.00 0.00 0.53", "W 0.00 -1.96 -0.17", "W -1.64 1.30 -0.11", "W 1.65 1.30 -0.11", "Te 0.00 0.15 -1.96", "Te 3.39 0.17 1.68", "Te -3.39 0.17 1.68", "Te -1.71 -2.85 1.74", "Te 1.71 -2.85 1.74", "Te -1.70 3.18 1.79", "Te 1.70 3.18 1.79", "W -3.50 -1.92 -0.06", "W 3.50 -1.92 -0.06", "W 0.00 4.13 -0.08"]}, {"charge": 0, "method": "HSE06", "net_spin_μB": 1, "structure": "One B lies 1.15 Å inwards and 0.07 Å sideways from a site of Te, with 3 W at 2.11 and 2.19 (×2) Å and 1 Te at 2.53 Å.", "largest_moments_μB": ["W 0.30", "W 0.26", "W 0.10", "W 0.07"], "Bader_charges_e": ["B -0.55"], "one_electron_levels_in_the_gap_eV": {"HSE06": ["0.58: down, empty, 64% on W, 28% on Te, 8% on B"], "r²SCAN+rVV10 with spin–orbit coupling": ["0.13: empty"]}, "nearest_atoms": ["B 0.00 0.00 0.58", "W 0.02 -1.99 -0.14", "W -1.70 1.15 -0.13", "W 1.72 1.15 -0.13", "Te 0.01 0.08 -1.95", "Te 3.42 0.07 1.70", "Te -3.40 0.08 1.70", "Te -1.70 -2.91 1.73", "Te 1.73 -2.92 1.74", "Te 1.71 3.07 1.75", "Te -1.70 3.07 1.76", "W -3.50 -1.98 -0.06", "W 3.51 -1.98 -0.06", "W 0.01 4.10 -0.08"]}, {"charge": -1, "method": "HSE06", "net_spin_μB": 0, "structure": "One B lies 1.11 Å inwards from a site of Te, with 3 W at 2.16 Å and 1 Te at 2.57 Å.", "Bader_charges_e": ["B -0.51"], "one_electron_levels_in_the_gap_eV": {"HSE06": ["0.11 (×2): filled, 70% on W, 26% on Te"], "r²SCAN+rVV10 with spin–orbit coupling": []}, "charge_correction_eV": 0.66, "nearest_atoms": ["B 0.00 0.00 0.60", "W 0.00 -2.03 -0.15", "W -1.75 1.01 -0.15", "W 1.75 1.01 -0.15", "Te 0.00 0.00 -1.97", "Te 3.42 0.00 1.72", "Te -3.42 0.00 1.72", "Te -1.71 2.97 1.72", "Te 1.71 -2.96 1.72", "Te 1.71 2.97 1.72", "Te -1.71 -2.96 1.72", "W 3.50 -2.02 -0.08", "W -3.50 -2.02 -0.08", "W 0.00 4.05 -0.08"]}], "lowest_neutral_shapes_of_the_search": [{"method": "r²SCAN+rVV10, roughly, in the small cell", "above_the_lowest_eV": 0.0, "net_spin_μB": 1, "structure": "One B lies 1.16 Å inwards and 0.08 Å sideways from a site of Te, with 3 W at 2.11 and 2.19 (×2) Å and 1 Te at 2.51 Å."}, {"method": "r²SCAN+rVV10, roughly, in the small cell", "above_the_lowest_eV": 1.99, "net_spin_μB": 1, "structure": "One W lies 0.10 Å from the sheet's middle plane, in a hollow, with 2 W at 2.65 Å and 7 Te at 2.68 (×2), 2.70 (×2), 2.91, 2.97 and 3.48 Å. One B lies 1.13 Å inwards and 1.03 Å sideways from a site of Te, with 2 W at 2.08 Å and 1 Te at 2.30 Å. A site of W is empty, and around it Te–Te is 3.49, 3.51, 3.65 (×2), 3.69 and 3.91 Å, against 3.54 and 3.60 Å in the perfect sheet. Those two sites are 2.72 Å apart. Of the host's atoms, these have drawn together: W–W from 3.54 to 3.15 Å and W–W from 3.54 to 3.16 Å."}, {"method": "r²SCAN+rVV10, roughly, in the small cell", "above_the_lowest_eV": 2.42, "net_spin_μB": 1, "structure": "One W lies 0.25 Å from the sheet's middle plane, with 1 B at 2.36 Å, 3 W at 2.68, 2.71 and 3.88 Å and 6 Te at 2.69, 2.72 (×2), 2.91, 2.96 and 3.18 Å. One B lies 1.20 Å inwards and 0.62 Å sideways from a site of Te, with 3 W at 2.08 (×2) and 2.36 Å and 1 Te at 2.41 Å. A site of W is empty, and around it Te–Te is 3.41 (×2), 3.56 (×2), 3.72 and 3.75 Å, against 3.54 and 3.60 Å in the perfect sheet. Those two sites are 2.72 Å apart."}], "run_times": ["r²SCAN+rVV10 single point in our DFT code (36 atoms): 15 s on 4 vCPUs (AMD EPYC).", "r²SCAN+rVV10 rough relaxations of the search, up to eight in turn, in our DFT code, 15 runs (36 atoms): 98 to 1,636 s each on 4 vCPUs (AMD EPYC 9755).", "relaxations with a learned potential, and not DFT (36 atoms): 7 s on one shared H100.", "r²SCAN+rVV10 single point in our DFT code, 5 runs (108 atoms): 45 to 283 s each on 16 vCPUs (AMD EPYC, AMD EPYC 9755).", "r²SCAN+rVV10 relaxation in our DFT code, 7 runs (108 atoms): 130 to 907 s each on 16 vCPUs (AMD EPYC 9755).", "HSE06 single point in our DFT code (108 atoms): 13 s on one H100.", "HSE06 relaxation in our DFT code, 5 runs (108 atoms): 14 to 27 s each on one H100.", "HSE06 search for a lower electronic state in our DFT code, 3 runs (108 atoms): 46 to 58 s each on one H100.", "r²SCAN+rVV10 search for a lower electronic state in our DFT code, 3 runs (108 atoms): 585 to 1,174 s each on 16 vCPUs (AMD EPYC 9755).", "screened hybrid single point in our DFT code (108 atoms): 33 s on one H200.", "screened hybrid single point with a search for a lower electronic state in our DFT code, 3 runs (108 atoms): 52 to 132 s each on one H100.", "rev-vdW-DF2 single point in our DFT code (108 atoms): 26 s on 16 vCPUs (AMD EPYC).", "rev-vdW-DF2 relaxation with a search for a lower electronic state in our DFT code, 3 runs (108 atoms): 160 to 531 s each on 16 vCPUs (AMD EPYC 9755).", "r²SCAN+rVV10 spin–orbit single point in our DFT code (108 atoms): 17 s on one H200.", "r²SCAN+rVV10 spin–orbit single point with a search for a lower electronic state in our DFT code, 3 runs (108 atoms): 27 to 53 s each on one H100."]}